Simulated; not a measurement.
{"formula": "SrPoO3·H2O", "space_group": "P2_1/c", "property": "electric field gradients and quadrupole couplings", "method": {"name": "r²SCAN+rVV10", "program": "dft", "known_error": "In our tests on 74 crystals, 83 quadrupole couplings of various elements lay typically 10% from the measured ones, and within 25% four times in five, though small ones can be far off."}, "notes": ["The gradients are for atoms at rest. Vzz is the tensor's principal value of largest size. A coupling is the size of eQVzz/h, for the isotope's tabulated quadrupole moment Q (Stone, IAEA, INDC(NDS)-0833, 2021). A site's number counts its element's sites in the structure's order.", "Spin–orbit coupling is left out, which can move the gradients at and beside Po. In our tests it moved some heavy elements' by next to nothing, and Bi's in Bi₂Se₃ by over half.", "We haven't compared a gradient at Po with measurement, so the known error doesn't cover it.", "Our tests had no ²H. Where water or a CH₃, NH₃ or NH₄ group turns, a measured coupling is an average, and can be far smaller.", "The remaining notes are on the crystal's structure and ground state.", "Nearly all the compounds of Po from which the hull is built are copies of like elements' compounds, so a missing competing phase is likelier than usual.", "Without spin–orbit coupling, the gap in r²SCAN+rVV10 of a compound of Pb, Bi or Po can be far wider than the real one, as it is in PbTe and Bi₂Te₃.", "With spin–orbit coupling a gap in r²SCAN+rVV10 is usually too narrow, so it needn't be nearer the real one than the gap without."], "caution": "Some of these results are doubtful; see the notes after them.", "structure": {"cell": {"a": 7.725, "b": 7.106, "c": 8.167, "beta": 106.39}, "sites": [["Sr", "4e", 0.0964, 0.1369, 0.3286], ["Po", "4e", 0.3065, 0.6949, 0.5045], ["O", "4e", 0.062, 0.6953, 0.9499], ["O", "4e", 0.2117, 0.0305, 0.8581], ["O", "4e", 0.2974, 0.5972, 0.7368], ["O", "4e", 0.3562, 0.0598, 0.6091], ["H", "4e", 0.2995, 0.0492, 0.7069], ["H", "4e", 0.4894, 0.0709, 0.6657]], "relaxed_in": "r²SCAN+rVV10", "starting_structure": "a guess, made by putting other elements into another crystal's structure, with its cell estimated from like compounds, by learned potentials and a fit to DFT's volumes"}, "values": {"sites": {"Sr": {"Vzz_1e21_V_per_m2": 4.53, "asymmetry": 0.8, "isotope": "87Sr", "quadrupole_coupling_size_MHz": 33.4, "highest_NQR_line_MHz": 5.27}, "Po": {"Vzz_1e21_V_per_m2": -75.6, "asymmetry": 0.14}, "O1": {"Vzz_1e21_V_per_m2": 12.1, "asymmetry": 0.02, "Vzz_axis": "towards a neighbouring Po", "isotope": "17O", "quadrupole_coupling_size_MHz": 7.46, "highest_NQR_line_MHz": 2.24}, "O2": {"Vzz_1e21_V_per_m2": 8.57, "asymmetry": 0.08, "Vzz_axis": "at 65° to the line to its nearest atom, an H", "isotope": "17O", "quadrupole_coupling_size_MHz": 5.3, "highest_NQR_line_MHz": 1.59}, "O3": {"Vzz_1e21_V_per_m2": 7.9, "asymmetry": 0.22, "Vzz_axis": "at 75° to the line to its nearest atom, an H", "isotope": "17O", "quadrupole_coupling_size_MHz": 4.89, "highest_NQR_line_MHz": 1.45}, "O4": {"Vzz_1e21_V_per_m2": -9.5, "asymmetry": 0.96, "Vzz_axis": "at 89° to the line to its nearest atom, an H", "isotope": "17O", "quadrupole_coupling_size_MHz": 5.88, "highest_NQR_line_MHz": 1.57}, "H1": {"Vzz_1e21_V_per_m2": 2.2, "asymmetry": 0.12, "isotope": "2H", "quadrupole_coupling_size_MHz": 0.152, "highest_NQR_line_MHz": 0.118}, "H2": {"Vzz_1e21_V_per_m2": 2.47, "asymmetry": 0.15, "isotope": "2H", "quadrupole_coupling_size_MHz": 0.171, "highest_NQR_line_MHz": 0.135}}}, "ground_state": {"method": "r²SCAN+rVV10", "program": "dft", "energy_above_hull_meV_per_atom": 6, "magnetic_order": "none"}, "notes_on_the_results": {"notes": ["By Löwdin's projections, O1's p orbital along the axis of Vzz holds 1.44 electrons, and the two across it 1.78 each on average; O2's p orbital along the axis of Vzz holds 1.50 electrons, and the two across it 1.77 each on average; O4's p orbital along the axis of Vzz holds 1.87 electrons, and the two across it 1.59 each on average. These counts move charge from anions to cations, so they compare only between sites with like neighbours, and to about 0.03 electron. In our tests such counts followed large changes of a gradient, but not always those of about 10%.", "Where the asymmetry is near 1, Vzz's sign and axis say little."]}, "run_times": {"this_property": ["r²SCAN+rVV10 single point with electric field gradients (32 atoms, 90 k-points): 27 s on 16 vCPUs (Intel Xeon).", "r²SCAN+rVV10 single point (32 atoms, 90 k-points): 34 s on 16 vCPUs (Intel Xeon).", "Together these used 16 vCPU-minutes."]}}